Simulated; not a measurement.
{"formula": "MnCuAu4", "space_group": "P4/mmm", "property": "relaxed structure and formation energy", "method": {"name": "r²SCAN", "program": "dft", "known_error": "On magnetic metals in our tests, it missed measured formation enthalpies by 0.08 eV per atom and volumes by 2% on average. Its competing phases and elements may have used any of our builds. Put on one zero, their energies agreed within 0.13 meV per atom in nine of ten, but about one magnetic run in fifty ended in another state."}, "notes": ["A learned potential took the relaxation's first steps, and DFT finished it. No distortion of lower symmetry was looked for, except any that an order of spins or orbitals brings, so the crystal may be unstable against one.", "The values with spin–orbit coupling rest on a further run, with no atom moved and the spins started along c. All the others leave it out.", "The hull is built from a list of measured and predicted phases of these elements, in the same method. Most of those were relaxed by a learned potential and then loosely by DFT, which in a few left the potential's cell as it was.", "In our tests the cohesive energies of 22 transition metals missed by 0.4 eV per atom on average, and a compound carries its elements' errors in proportion.", "The states at the Fermi level are averaged over about 0.1 eV.", "A label such as Au1 counts that element's sites, in the structure's order.", "The formation energy is relative to antiferromagnetic δ-Mn (lower in r²SCAN than its usual form), fcc Cu and fcc Au.", "Our list of phases has no other structure of this formula, so none was compared.", "r²SCAN can give a metal moments that are too large, or that the real one lacks, and can choose the wrong order."], "values": {"formation_energy_eV_per_atom": -0.148, "energy_above_hull_meV_per_atom": 29, "cohesive_energy_eV_per_atom": 3.62, "band_gap_eV": 0.0, "states_at_fermi_level_per_eV_per_atom": 0.3, "unenhanced_sommerfeld_coefficient_mJ_per_K2_per_mol_of_atoms": 0.72, "density_g_per_cm3": 15.45, "volume_Å3_per_atom": 16.23, "magnetic_order": "antiferromagnetic", "kind_of_order_is_decided_in_this_method": true, "net_moment_μB_per_formula_unit": 0.0, "formation_energy_with_spin_orbit_eV_per_atom": -0.156, "band_gap_with_spin_orbit_eV": 0.0, "states_at_fermi_level_with_spin_orbit_per_eV_per_atom": 0.3, "dimensions_of_bonding": 3, "is_polar": false, "nearest_neighbours_Å": {"Cu–Au": 2.71, "Mn–Au": 2.75}, "neighbours": {"Mn": "10 Au (8 at 2.75 and 2 at 3.10 Å)", "Cu": "10 Au (8 at 2.71 and 2 at 3.03 Å)", "Au1": "4 Cu at 2.71 Å, 5 Au (1 at 2.77 and 4 at 2.85 Å) and 1 Mn at 3.10 Å", "Au2": "4 Mn at 2.75 Å, 5 Au (4 at 2.85 and 1 at 2.91 Å) and 1 Cu at 3.03 Å"}, "shortest_distances_of_other_pairs_Å": {"Mn–Mn": 3.3, "Cu–Cu": 3.3}, "lowest_mixture_of_other_formulas": [{"formula": "MnAu4", "space_group": "I4/m", "share_of_atoms": 0.417, "formation_energy_eV_per_atom": -0.199, "structure_is_from": "the Materials Project"}, {"formula": "CuAu", "space_group": "P4/mmm", "share_of_atoms": 0.333, "formation_energy_eV_per_atom": -0.055, "structure_is_from": "the Materials Project"}, {"formula": "MnAu2", "space_group": "I4/mmm", "share_of_atoms": 0.25, "formation_energy_eV_per_atom": -0.299, "structure_is_from": "the Materials Project"}], "energy_above_that_mixture_meV_per_atom": 29}, "structure": {"cell": {"a": 3.296, "c": 8.963}, "sites": [["Mn", "1a", 0, 0, 0], ["Cu", "1d", 0.5, 0.5, 0.5], ["Au", "2g", 0, 0, 0.3458], ["Au", "2h", 0.5, 0.5, 0.1622]], "relaxed_in": "r²SCAN", "before_relaxation": {"source": "a calculated one from the Open Quantum Materials Database", "space_group": "P4/mmm", "cell": {"a": 3.304, "c": 9.126}, "sites": [["Mn", "1a", 0, 0, 0], ["Cu", "1d", 0.5, 0.5, 0.5], ["Au", "2g", 0, 0, 0.345], ["Au", "2h", 0.5, 0.5, 0.1606]]}}, "run_times": {"relaxation_and_ground_state": ["The learned potential PET-OMat, first guess at the structure, which DFT may not use (6 atoms): 8 s on 4 vCPUs (AMD EPYC).", "r²SCAN single point, 8 runs (spin-polarised): from 8 s (6 atoms, 100 k-points) to 28 s (12 atoms, 288 k-points, light settings) on 4 vCPUs (AMD EPYC), summing to 2.4 min.", "r²SCAN single point, 4 runs (spin-polarised): from 11 s (12 atoms, 216 k-points, light settings) to 26 s (24 atoms, 108 k-points, light settings) on 16 vCPUs (AMD EPYC), summing to 71 s.", "r²SCAN relaxation, 2 runs (spin-polarised, 6 steps): 11 s (6 atoms, 384 k-points) and 27 s (12 atoms, 484 k-points) on 16 vCPUs (AMD EPYC).", "r²SCAN single point with band energies (12 atoms, 484 k-points, bands at 141 k-points, spin-polarised): 31 s on 16 vCPUs (AMD EPYC).", "r²SCAN single point with density of states (12 atoms, 98 k-points, 784-point k-mesh for the density of states, spin-polarised): 19 s on 16 vCPUs (AMD EPYC).", "r²SCAN+SOC single point with density of states (12 atoms, 98 k-points, 784-point k-mesh for the density of states): 44 s on 16 vCPUs (AMD EPYC).", "Together these used 64 vCPU-minutes."]}}